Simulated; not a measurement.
{"formula": "HgIn4P4S", "space_group": "R3m", "property": "spin–orbit splittings at the band edges", "method": {"name": "r²SCAN with spin–orbit coupling", "program": "dft", "known_error": "In our tests on 11 semiconductors with no atom heavier than tellurium, r²SCAN's split-off energies were typically 5% under the measured ones (in Carrier and Wei, arXiv:cond-mat/0403409), while its gaps are usually too narrow, and its spin splittings have had only one test against measurement (Sakano et al., arXiv:1205.3005)."}, "notes": ["The bands, and so the gap, were made self-consistent with spin–orbit coupling, with no atom moved.", "The remaining notes are on the crystal's structure and ground state.", "Without spin–orbit coupling, a narrow gap in r²SCAN+rVV10 of a compound of Sb, Te, Hg or Tl can be too wide as well as too narrow."], "values": {"r²SCAN_gap_without_the_coupling_eV": 0.8, "r²SCAN_gap_with_the_coupling_eV": 0.76, "valence_top_at": "Γ", "conduction_bottom_at": "Γ", "valence_spin_splitting_meV": 1, "valence_spin_splitting_coefficient_α_eV_Å": 0.06, "conduction_spin_splitting_meV": 0, "conduction_spin_splitting_coefficient_α_eV_Å": "under 0.05"}, "structure": {"cell": {"a": 4.159, "c": 51.093}, "sites": [["Hg", "3a", 0, 0, 0], ["In", "3a", 0, 0, 0.1974], ["In", "3a", 0, 0, 0.3976], ["In", "3a", 0, 0, 0.5969], ["In", "3a", 0, 0, 0.7975], ["P", "3a", 0, 0, 0.0481], ["P", "3a", 0, 0, 0.2474], ["P", "3a", 0, 0, 0.4477], ["P", "3a", 0, 0, 0.8475], ["S", "3a", 0, 0, 0.6455]], "relaxed_in": "r²SCAN+rVV10", "starting_structure": "a calculated one, made by putting other elements into a structure from the Materials Project or the Crystallography Open Database and relaxing it with the learned potential PET-OMat"}, "ground_state": {"method": "r²SCAN+rVV10", "program": "dft", "energy_above_hull_meV_per_atom": 26, "magnetic_order": "none"}, "notes_on_the_results": {"notes": ["Without the coupling, neither edge is a threefold level that lies clear of the other bands, so no split-off energy is given.", "Spins at the valence edge: the band's two branches lie 1.1 meV apart. The edge lies 0.010 Å⁻¹ from Γ, where time reversal makes them meet, and under 1 meV higher than the band there. Near Γ they part by 2αk, with a linear coefficient α of 0.06 eV Å along [0 0 1] and next to nothing across it. The two branches carry next to no spin.", "Spins at the conduction edge: the band's two branches lie within 1 meV of each other. Near Γ they have no splitting that is linear in k, or one with a coefficient under 0.05 eV Å."]}, "run_times": {"this_property": ["r²SCAN single point, 2 runs (10 atoms): 7 s (49 k-points) and 16 s (196 k-points) on 4 vCPUs (Intel Xeon 6975P-C).", "r²SCAN single point with band energies, 2 runs (10 atoms, 121 k-points): 9 s (bands at 3 k-points) and 27 s (bands at 72 k-points) on 4 vCPUs (AMD EPYC).", "r²SCAN+SOC single point with band energies (10 atoms, 100 k-points, with a search for the band edges): 2.4 min on 16 vCPUs (Intel Xeon).", "Together these used 43 vCPU-minutes."]}}